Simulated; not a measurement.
{"formula": "CoSnF4", "space_group": "C2", "property": "effective masses", "method": {"name": "r²SCAN+U without spin–orbit coupling or phonons, as the bare bands' conductivity masses, averaged over each edge's carriers at 300 K", "program": "The DFT code and BoltzTraP2 26.3.1"}, "notes": ["The layers lie in the bc plane.", "A carrier's mass is the harmonic mean over directions.", "The distance to the next band is the least at one k-point, among the states within 0.1 eV of the edge.", "A density-of-states mass is that of one band with both spins which would hold as many carriers.", "Spin–orbit coupling on its heavy atoms can change the masses markedly.", "The moments are held in their order, which a real crystal may have lost at 300 K. Another order, even of nearly the same energy, can halve or double a heavy mass.", "These masses can depend strongly on the U, and with the same U two codes differed by a quarter in one of our tests. Real carriers in such a crystal may hop as small polarons, which are left out.", "Coordinates of k are in the reciprocal axes of the conventional cell.", "The remaining notes are on the crystal's structure and ground state.", "In our tests on five chlorides and bromides, the gap in r²SCAN with a U was up to 1.5 eV too narrow. We have tested no fluoride, whose gap may be several eV too narrow.", "r²SCAN+U can choose the wrong magnetic order, or give one to a crystal that really has none."], "caution": "Some of these results are doubtful; see the notes after them.", "values": {"electron_mass_mₑ": 1.7, "electron_masses_by_direction_mₑ": {"along b": 0.97, "at 8° from c": 1.8, "at 8° from the normal to the bc plane": 6.2}, "electron_mass_within_layers_mₑ": 1.3, "electron_density_of_states_mass_mₑ": 3.1, "effective_density_of_conduction_states_at_300_K_per_cm3": 1.4e+20, "conduction_bottom_at": "near k = (0.05, 0.33, −0.5)", "distance_to_the_next_conduction_band_of_its_spin_eV": 0.11, "distance_to_the_conduction_bottom_of_the_other_spin_eV": 0.04, "hole_mass_mₑ": 5.0, "hole_masses_by_direction_mₑ": {"along b": 3.8, "at 13° from the normal to the ab plane": 5.1, "at 13° from a": 7.0}, "hole_mass_within_layers_mₑ": 4.5, "hole_density_of_states_mass_mₑ": 5.8, "effective_density_of_valence_states_at_300_K_per_cm3": 3.5e+20, "valence_top_at": "Γ", "distance_to_the_next_valence_band_of_its_spin_eV": 0.11, "distance_to_the_valence_top_of_the_other_spin_eV": 0.02}, "structure": {"cell": {"a": 13.467, "b": 5.591, "c": 4.905, "beta": 108.38}, "sites": [["Co", "2a", 0, 0, 0], ["Co", "2b", 0, 0.4687, 0.5], ["Sn", "4c", 0.2103, 0.6268, 0.2298], ["F", "4c", 0.0582, 0.7259, 0.2908], ["F", "4c", 0.0651, 0.2404, 0.2975], ["F", "4c", 0.1402, 0.4608, 0.8345], ["F", "4c", 0.1533, 0.9355, 0.9776]], "relaxed_in": "r²SCAN+U (U = 2.3 eV on Co)", "starting_structure": "a calculated one from the Alexandria database"}, "ground_state": {"method": "r²SCAN+U", "program": "dft", "energy_above_hull_meV_per_atom": 48, "magnetic_order": "ferrimagnetic"}, "notes_on_the_results": {"notes": ["The remaining notes are on the crystal's structure and ground state.", "Its opposed Co moments are equal, as in an antiferromagnet, and it counts as ferrimagnetic only because no symmetry relates their sites."], "on_the_method": {"known_error": "We have no test on magnets or on bands as narrow as its holes', whose masses depend strongly on the functional and the U, and whose real carriers often hop as small polarons."}}, "run_times": {"this_property": ["r²SCAN+U single point with band energies, 6 runs (12 atoms, 240 k-points, spin-polarised): from 16 s (bands at 1 k-point) to 53 s (bands at 320 k-points) on 16 vCPUs (AMD EPYC), summing to 3.6 min.", "BoltzTraP2, band interpolation and Boltzmann transport (12 atoms, 12 bands, 617 irreducible k-points): 10 s on 4 vCPUs (AMD EPYC).", "Together these used 59 vCPU-minutes."]}}